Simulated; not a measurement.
{"formula": "Bi2WO6", "space_group": "Pca2_1", "property": "relaxed structure and ground state", "method": {"name": "rev-vdW-DF2", "program": "VASP 6.6.1", "in_general": "The crystal is relaxed with density functional theory in VASP, a plane-wave PAW code, using rev-vdW-DF2, a nonlocal van der Waals functional, with spin. DFT starts from a learned potential's guess (PET-MAD or PET-OMat) where that lies near the starting structure, and from the starting structure too where the guess goes far. A few collinear magnetic orders are tried wherever a moment survives, and the relaxation keeps the starting symmetry unless such an order lowers it. All this is at 0 K, for perfectly ordered crystals, without zero-point energy, spin–orbit coupling or a Hubbard U. VASP gives the energies, forces and stresses, and our own optimiser moves the atoms and the cell, with the stress corrected for the finite cutoff.", "caveats": ["Spin–orbit coupling, which is left out, may narrow this gap. In our tests on 266 insulators with bismuth, pooled over methods from PBE and r²SCAN to hybrids and G₀W₀, it took 0.45 eV off the gap in the median, and up to 1.7."]}, "structure": {"cell": {"a": 5.475, "b": 16.571, "c": 5.471}, "sites": [["Bi", "4a", 0.0193, 0.0774, 0], ["Bi", "4a", 0.0209, 0.5775, 0.4865], ["W", "4a", -0.0059, 0.7503, 0.011], ["O", "4a", 0.063, 0.1409, 0.591], ["O", "4a", 0.0718, 0.6419, 0.0738], ["O", "4a", 0.2004, 0.7681, 0.7581], ["O", "4a", 0.2132, 0.2676, 0.8423], ["O", "4a", 0.2425, 0.9985, 0.2758], ["O", "4a", 0.242, 0.4986, 0.7612]], "relaxed_in": "rev-vdW-DF2", "starting_structure": "a measured one from the Crystallography Open Database", "before_relaxation": {"space_group": "Pca2_1", "cell": {"a": 5.434, "b": 16.432, "c": 5.456}, "sites": [["Bi", "4a", 0.0141, 0.0747, 0], ["Bi", "4a", 0.0261, 0.5803, 0.488], ["W", "4a", 0.0016, 0.7512, 0.015], ["O", "4a", 0.045, 0.1388, 0.595], ["O", "4a", 0.071, 0.6435, 0.078], ["O", "4a", 0.205, 0.7651, 0.771], ["O", "4a", 0.212, 0.265, 0.848], ["O", "4a", 0.238, 0.999, 0.282], ["O", "4a", 0.241, 0.5032, 0.773]]}}, "values": {"volume_Å3_per_atom": 13.79, "density_g_per_cm3": 9.34, "formation_energy_eV_per_atom": -1.847, "band_gap_eV": 2.1, "least_direct_gap_eV": 2.1, "magnetic_order": "none"}, "measured": ["Measured at 296 K: a = 5.434 Å, b = 16.432 Å and c = 5.456 Å (Okudera et al., Acta Crystallographica B, 2018; COD 2108252). The relaxed volume is 1.9% larger. In the measured cell, the relaxed fractional coordinates put every atom within 0.11 Å of its measured place."], "notes_on_the_results": {"notes": ["Relaxed Bi₂WO₆: space group Pca2_1, 36 atoms in the primitive cell, 13.79 Å³ per atom, 9.34 g/cm³", "Neighbours: Bi1 has 6 O at 2.22 to 2.57 Å. Bi2 has 7 O (6 at 2.22 to 2.52 and 1 at 2.98 Å) [2 more O at 3.40 to 3.45 Å]. W has 6 O (4 at 1.81 to 1.88 and 2 at 2.16 to 2.17 Å) [WO₆ octahedron, uneven bonds, angles 80 to 100°]. O1 and O2 have 1 W at 1.88 Å and 2 Bi at 2.48 to 2.57 Å. O3 has 2 W at 1.81 and 2.17 Å (159° apart). O4 has 2 W at 1.82 and 2.16 Å (148° apart) and 1 Bi at 2.98 Å. O5 and O6 have 4 Bi at 2.22 to 2.49 Å. The shortest Bi–Bi distance is 3.71 Å, W–W 3.82 Å and Bi–W 3.86 Å.", "DFT ends in this structure both from the starting structure and from a learned potential's guess.", "Formation energy: −1.847 eV per atom, from rhombohedral Bi (space group R-3m), bcc W (space group Im-3m) and O₂ molecules.", "Magnetism: no moments survive from a start with parallel spins.", "Band gap (rev-vdW-DF2): 2.10 eV, direct, at Γ. Spin–orbit coupling, which is left out, may narrow this gap. In our tests on 266 insulators with bismuth, pooled over methods from PBE and r²SCAN to hybrids and G₀W₀, it took 0.45 eV off the gap in the median, and up to 1.7."]}, "run_times": {"this_calculation": ["The learned potential PET-MAD, first guess at the structure, which DFT may not use (36 atoms): 10 s on 4 vCPUs (AMD EPYC).", "VASP, rev-vdW-DF2 single point, 3 runs (36 atoms): from 3.2 min to 21 min (both of those: 12 k-points, spin-polarised, light settings) on 32 vCPUs (AMD EPYC), summing to 32 min.", "The learned potential PET-OMat, finite-difference Hessian to precondition DFT's relaxation, 2 runs (36 atoms): 18 to 19 s each on 4 vCPUs (AMD EPYC).", "VASP, rev-vdW-DF2 relaxation, 2 runs (36 atoms, 7 steps): 11 min (9 k-points) and 14 min (12 k-points) on 32 vCPUs (Intel Xeon).", "VASP, rev-vdW-DF2 single point with band energies (36 atoms, 18 k-points, bands at 51 k-points): 21 min on 32 vCPUs (AMD EPYC).", "Together these used 42 vCPU-hours."]}}